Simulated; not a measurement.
{"series": "RuCl2(CO)3* → RuCl2(CO)2* + CO* on CsCl-type RuSi(110)", "what_changes": "the layer that covers the face", "about": "These values are gathered from the members' own records, and the series may have further members that aren't given here. A pair of members is compared in the methods that have both. The methods disagree on it if two put it in opposite orders, each by more than any stated margin, and it's otherwise too close to tell if one is within that margin. Signs are counted likewise. A percentage is null where the mean size is within the margin. Agreement between methods doesn't show that they're right.", "quantities": [{"quantity": "the top above the free molecule, in eV", "methods_and_checks": ["Plane-wave PAW DFT. rev-vdW-DF2 made the structures and vibrations, from starts that learned potentials proposed, and r²SCAN+rVV10, optB88-vdW and RPBE are single points on those structures. optB88-vdW is close kin to rev-vdW-DF2, so their agreement shows little. RPBE has no dispersion, so it binds large fragments too weakly, to the slab and to each other. A star marks what is adsorbed. Energies are electronic, with no zero-point energy unless they say so. PET-MAD ran with D3 dispersion. A covered cell keeps its whole layer, and no barrier to getting through that is counted. Against 15 barriers of small molecules on Ru, Rh, Ir and NiAl, derived from measurements (three are those of functionals that match molecular beams, one of them RPBE), the mean absolute error was 0.41 eV (46% of the mean size) in rev-vdW-DF2, 0.50 (55%) in r²SCAN+rVV10, 0.35 (39%) in optB88-vdW and 0.16 (18%) in RPBE. On average rev-vdW-DF2 put the 7 from the gas 0.56 eV (77%) too low, the 5 splittings on the surface 0.29 eV (31%) too low and the 3 recombinations 0.28 eV (22%) too high. In rev-vdW-DF2, 29 differences between them of over 0.2 eV (0.87 on average) were 58% off, and 86% had the right sign. So rev-vdW-DF2 missed our pass mark (0.2 eV and 25%, with differences under 50% off and 85% right in sign). RPBE met it. Trends between faces are barely tested. No measured case had a halogen, a precursor or a large ligand, or was on Mo or a silicide. That check is of clean faces. Among spectators only two values were checked, water's binding among O on Ru and CO's barrier to burning among O on Rh (with 0.44 of a layer, against the measured 0.5), and the mean absolute error was 0.18 eV (20% of the mean size) in rev-vdW-DF2, 0.33 (37%) in r²SCAN+rVV10, 0.18 (21%) in optB88-vdW and 0.27 (30%) in RPBE. These are too few for a pass."], "members": [{"member": "none", "rev-vdW-DF2": -2.65, "r²SCAN+rVV10": -2.89, "optB88-vdW": -2.65, "RPBE": -0.83}, {"member": "N(CH3)2*, 3 in the cell, or 3.1 a nm²", "note": "Its own record lists doubts. ", "rev-vdW-DF2": -2.47, "r²SCAN+rVV10": -2.75, "optB88-vdW": -2.74, "RPBE": 0.23}, {"member": "I*, 4 in the cell, or 4.1 a nm²", "rev-vdW-DF2": -0.29, "r²SCAN+rVV10": -0.23, "optB88-vdW": -0.37, "RPBE": 2.54}, {"member": "Cl*, 5 in the cell, or 5.1 a nm²", "note": "The Ru–C distance is already 2.76 Å in the minimum before this saddle, which is past what counts as a bond. Its own record lists doubts. ", "rev-vdW-DF2": -1.45, "r²SCAN+rVV10": -1.4, "optB88-vdW": -1.55, "RPBE": 1.17}, {"member": "CH3*, 6 in the cell, or 6.2 a nm²", "note": "Its own record lists doubts. ", "rev-vdW-DF2": -0.86, "r²SCAN+rVV10": -1.47, "optB88-vdW": -1.1, "RPBE": 2.34}, {"member": "H*, 10 in the cell, or 10.3 a nm²", "rev-vdW-DF2": -1.78, "r²SCAN+rVV10": -2.19, "optB88-vdW": -1.56, "RPBE": 0.08}, {"member": "Si*, 14 in the cell, or 14.4 a nm²", "note": "On the lowest proposed path DFT couldn't converge this step's saddle, so the barrier is only an estimate, which may be too high or too low. Its own record lists doubts.", "rev-vdW-DF2": -1.39, "r²SCAN+rVV10": -1.49, "optB88-vdW": -1.56, "RPBE": 0.22}, {"member": "Ru*, 16 in the cell, or 16.5 a nm²", "note": "Its own record lists doubts.", "rev-vdW-DF2": -5.68, "r²SCAN+rVV10": -6.46, "optB88-vdW": -5.48, "RPBE": -3.35}], "agreement": {"margin": 0.05, "all methods but RPBE": {"on_each_member's_sign": {"agree": 8, "disagree": 0}, "on_each_pair's_order": {"agree": 22, "disagree": 3, "too_close_to_tell": 3}}, "all methods": {"on_each_member's_sign": {"agree": 2, "disagree": 6}, "on_each_pair's_order": {"agree": 20, "disagree": 4, "too_close_to_tell": 4}}, "r²SCAN+rVV10 against rev-vdW-DF2": {"on_each_member's_sign": {"agree": 8, "disagree": 0}, "on_each_pair's_order": {"agree": 25, "disagree": 2, "too_close_to_tell": 1}, "mean_difference": -0.289, "mean_absolute_difference_as_percent_of_the_mean_size": 15.3, "mean_absolute_difference_in_changes_between_members_as_percent_of_their_mean_size": 20.2}, "optB88-vdW against rev-vdW-DF2": {"on_each_member's_sign": {"agree": 8, "disagree": 0}, "on_each_pair's_order": {"agree": 24, "disagree": 1, "too_close_to_tell": 3}, "mean_difference": -0.055, "mean_absolute_difference_as_percent_of_the_mean_size": 7.7, "mean_absolute_difference_in_changes_between_members_as_percent_of_their_mean_size": 12.3}, "RPBE against rev-vdW-DF2": {"on_each_member's_sign": {"agree": 2, "disagree": 6}, "on_each_pair's_order": {"agree": 25, "disagree": 2, "too_close_to_tell": 1}, "mean_difference": 2.37, "mean_absolute_difference_as_percent_of_the_mean_size": 114.5, "mean_absolute_difference_in_changes_between_members_as_percent_of_their_mean_size": 37.8}}}]}